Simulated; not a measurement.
{"formula": "Ca2PdAu3Al4", "space_group": "P-4m2", "property": "optical response and colour of a metal", "method": {"name": "r²SCAN", "program": "dft", "known_error": "In our tests on 21 metals, its reflectance near 633 nm missed the measured one by 4 percentage points in the median, but by 19 to 28 in copper, TiN and AuAl₂, and in an earlier test by 38 in VN."}, "notes": ["The spectrum is that of independent particles, without local fields or spin–orbit coupling. The free electrons' damping isn't calculated, but taken as 0.1 eV. The transitions between bands are smeared by 0.1 eV, and their lifetimes, which would smooth peaks and dips, are left out.", "A reflectance is a flat surface's at normal incidence, and the colour is that of its mirror reflection in daylight. They and ε are means over polarisations. The film is free-standing and has that mean ε, and the sunlight is AM1.5G. The sphere is far smaller than the wavelength, and a value for a range is a mean over photon energy. The dip is the lowest clear local minimum from 390 to 750 nm, and its place is only rough.", "r²SCAN puts the filled d bands of Au too high, so any transitions from them begin too low, in a true metal by some tenths of an eV.", "The lowest plasmon is taken as the first energy at which ε₁ rises through zero with an ε₂ under 2, or under 5 if that zero is sharp. The strongest peak of energy loss can lie far higher. Over 8 eV ε₁ often grazes zero, so the plasmon can be many eV wide, and another zero could have counted. Its energy hasn't been tested against measurement."], "structure": {"cell": {"a": 4.341, "c": 10.486}, "sites": [["Ca", "2g", 0, 0.5, 0.248], ["Pd", "1a", 0, 0, 0], ["Au", "1b", 0.5, 0.5, 0], ["Au", "2g", 0, 0.5, 0.6363], ["Al", "1c", 0.5, 0.5, 0.5], ["Al", "1d", 0, 0, 0.5], ["Al", "2g", 0, 0.5, 0.8768]], "relaxed_in": "r²SCAN", "starting_structure": "a calculated one from the Alexandria database"}, "values": {"unscreened_plasma_energy_of_free_electrons_eV": 5.04, "least_unscreened_plasma_energy_over_polarisations_eV": 3.45, "polarisation_of_plasmon_and_onset": "across c", "lowest_plasmon_eV": 11.55, "interband_onset_eV": null, "reflectance_percent": {"450 nm": 64, "550 nm": 61, "633 nm": 69, "650 nm": 70}, "permittivity_at_633_nm": {"ε1": -12, "ε2": 11}, "dip_in_reflectance": {"wavelength_nm": 550, "reflectance_percent": 61}, "interband_ε2": {"0.5 eV": 73, "0.75 eV": 82, "1 eV": 47, "1.25 eV": 25, "1.5 eV": 19, "2 eV": 10, "3 eV": 5.9, "5 eV": 5.8}, "plasmonic_quality_−ε1/ε2_at_633_nm": 1.1, "colour_CIELAB": {"L*": 84, "a*": 3, "b*": 0, "C*": 3}, "sunlight_absorbed_by_an_opaque_piece_percent": 28, "daylight_through_a_10_nm_film_percent": 34, "width_of_hyperbolic_range_eV": 0.0, "absorption_of_a_small_sphere_in_water_um2_per_um3": {"400 to 700 nm": 26, "700 to 1350 nm": 3.7}, "mean_interband_ε2_from_800_to_2500_nm": 48}, "ground_state": {"method": "r²SCAN", "program": "dft", "energy_above_hull_meV_per_atom": 34, "magnetic_order": "none"}, "notes_on_the_results": {"notes": ["The free electrons' plasma energy is 5.04 eV (5.7 across c and 3.5 along c). The plasmon is given for light polarised across c, where the crystal conducts best. That polarisation's ε₁ first rises through zero at 9.84 eV, but with an ε₂ of 2.0 that is too damped to count as a plasmon. With such a loss a zero counts only if its width is under a fifth of its energy, and this one's width is more than that energy. The lowest zero that is sharp, or has little loss, is the plasmon at 11.55 eV.", "Up to 8 eV, the mean ε₂ of the transitions between bands has a local peak of 5.9 at 4.5 eV. For light polarised across c, the ε₂ of the transitions between bands is already over 1 at 0.3 eV, the lowest energy that is looked at, so no onset is given. A clear window, in which it stays under 1 just above the plasmon, is looked for only where the plasmon lies under 5 eV.", "At 633 nm, by axis, ε is −7.9 + 11i across c and −20 + 12i along c. Depending on the polarisation, it reflects 63% across c and 80% along c, a contrast of 18 points by the unrounded values.", "The absorption of a small sphere of it in water has no strong, clear peak between 0.5 and 5 eV, but rises to 78 μm² per μm³ by 5 eV. The sphere's plasmon needs ε₁ near −3.5 and a small ε₂.", "From 3.99 eV to 4.53 eV, ε₁ is negative for one polarisation and positive for another, and that is the widest of several such stretches. But to count as hyperbolic it has to be larger in size than ε₂ in both, and no such range is 0.05 eV wide. Within that stretch it comes nearest at 4.23 eV, where ε is −0.90 + 5.1i across c and 1.0 + 5.8i along c."]}, "run_times": {"this_property": ["r²SCAN single point with independent-particle optics (10 atoms, 294 k-points, 147-point k-mesh for the optics, 131 bands, k·p interpolation between the k-points): 89 s on 4 vCPUs (AMD EPYC)."]}}